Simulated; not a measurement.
{"formula": "MnCu3", "space_group": "Pm-3m", "property": "core-level shift in X-ray photoemission", "of": {"line": "Mn 2p", "reference": "ferromagnetic MnP, in space group 62"}, "method": {"name": "r²SCAN without spin–orbit coupling, with a core electron lifted to the Fermi level on one atom in a supercell of 64 atoms, and the valence electrons relaxed (ΔSCF). Our own script subtracts the reference crystal's result", "program": "VASP 6.6.1", "known_error": "Our only tests on magnets were ten lines of Fe, Co, Ni, NiO, Co₃Sn₂S₂, CuBi₂O₄ and VN (to which r²SCAN gives moments), of which divalent Cu's lay 1.5 eV below the measured one, and the others from 0.7 below to 0.4 above, while in ionic oxides without moments most lines were about 1 eV too high."}, "notes": ["A positive shift is a higher binding energy than the reference's. The initial-state part is from the level's depth in the ground state, and the screening part is positive where the hole is screened less well than in the reference. Satellites, vibrations and surfaces are left out.", "The level's depth is from the crystal's own cell, and the screening part from two runs of the supercell with the same settings, with the hole and without. There the hole's atom is a species of its own, and the others may have softer PAW files.", "The reference was calculated at its measured structure.", "The remaining notes are on the crystal's structure and ground state.", "r²SCAN can give a metal moments that are too large, or that the real one lacks, and can choose the wrong order."], "caution": "Some of these results are doubtful; see the notes after them.", "structure": {"cell": {"a": 3.673}, "sites": [["Mn", "1a", 0, 0, 0], ["Cu", "3c", 0, 0.5, 0.5]], "relaxed_in": "r²SCAN", "starting_structure": "an ordered model of a disordered alloy, made by putting other elements into a structure from the Materials Project or the Crystallography Open Database and relaxing it with the learned potential PET-OMat"}, "values": {"binding_energy_from_the_fermi_level_eV": 638.9, "binding_energy_shift_eV": 0.2, "initial_state_part_eV": -0.28, "screening_part_eV": 0.49, "counted_from": "the Fermi level", "reference_counted_from": "the Fermi level"}, "ground_state": {"method": "r²SCAN", "program": "our DFT code", "energy_above_hull_meV_per_atom": 51, "magnetic_order": "antiferromagnetic"}, "notes_on_the_results": {"notes": ["The spins were started in the crystal's antiferromagnetic order. The calculated moment on Mn, if it is real, would split the line into a multiplet. That is left out, since the level is averaged over both spins, so a spectrum's tallest peak may lie elsewhere. The hole changes its atom's valence moment from 4.0 to 3.0 μB. A real line then has satellites, and this is the energy of its best screened part.", "In the reference, the hole changes its atom's moment from 1.9 to 0.3 μB, which is part of the screening there.", "The remaining notes are on the crystal's structure and ground state.", "Another structure of this formula, one from the Materials Project in space group P6_3/mmc, lies 16 meV per atom below the crystal.", "In its magnetic order, a distortion strains the crystal by up to 1.4%, which is averaged out in the structure that is given."]}, "run_times": {"this_property": ["VASP, r²SCAN ground state with its core levels, 2 runs (8 atoms, spin-polarised): 4.0 min (968 k-points) and 4.5 min (896 k-points) on 16 vCPUs.", "VASP, r²SCAN ΔSCF core-level binding energy from a ground state and a core-hole run, 2 runs (spin-polarised): 39 min (32 atoms, 4×4×4 k-mesh) and 1.7 h (64 atoms, 3×3×3 k-mesh) on 16 vCPUs.", "Together these used 40 vCPU-hours.", "Its runs, timed or not, include those on its reference."]}}